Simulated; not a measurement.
{"formula": "Rb5Br2Cl3", "space_group": "C2/m", "property": "relaxed structure and formation energy", "method": {"name": "r²SCAN+rVV10", "program": "dft"}, "notes": ["A learned potential took the relaxation's first steps, and DFT finished it. No distortion of lower symmetry was looked for, except any that an order of spins or orbitals brings, so the crystal may be unstable against one.", "The hull is built from a list of measured and predicted phases of these elements, in the same method. Most of those were relaxed by a learned potential and then loosely by DFT, which in a few left the potential's cell as it was.", "A label such as Rb1 counts that element's sites, in the structure's order.", "The formation energy is relative to bcc Rb, solid Br₂ and Cl₂ molecules.", "Our list of phases has no other structure of this formula, so none was compared.", "The gap of a halide in r²SCAN+rVV10 is typically 25 to 35% too narrow, by our tests."], "values": {"formation_energy_eV_per_atom": -2.118, "energy_above_hull_meV_per_atom": 45, "cohesive_energy_eV_per_atom": 3.22, "band_gap_eV": 4.95, "gap_is_direct": true, "least_direct_gap_eV": 4.95, "density_g_per_cm3": 3.07, "volume_Å3_per_atom": 37.57, "magnetic_order": "none", "dimensions_of_bonding": 3, "is_polar": false, "nearest_neighbours_Å": {"Rb–Cl": 3.11, "Rb–Br": 3.53}, "neighbours": {"Rb1": "2 Cl at 3.11 Å (180° apart) and 4 Br at 3.60 Å [RbCl₂Br₄ octahedron, angles 79 to 101°]", "Rb2": "3 Cl (1 at 3.17 and 2 at 3.30 Å) and 3 Br at 3.53 Å [RbCl₃Br₃ octahedron, angles 80 to 96°]", "Rb3": "4 Cl (2 at 3.15, 1 at 3.21 and 1 at 3.25 Å) and 2 Br at 3.54 Å [RbCl₄Br₂ octahedron, angles 80 to 97°]", "Br": "7 Rb (3 at 3.53, 2 at 3.54 and 2 at 3.60 Å)", "Cl1": "6 Rb (2 at 3.25 and 4 at 3.30 Å)", "Cl2": "5 Rb at 3.11 to 3.21 Å"}, "lowest_mixture_of_other_formulas": [{"formula": "RbCl", "space_group": "Pm-3m", "share_of_atoms": 0.6, "formation_energy_eV_per_atom": -2.282, "structure_is_from": "the Materials Project"}, {"formula": "RbBr", "space_group": "Pm-3m", "share_of_atoms": 0.4, "formation_energy_eV_per_atom": -1.985, "structure_is_from": "the Materials Project"}], "energy_above_that_mixture_meV_per_atom": 45}, "structure": {"cell": {"a": 16.937, "b": 4.552, "c": 12.116, "beta": 126.46}, "sites": [["Rb", "2a", 0, 0, 0], ["Rb", "4i", 0.0952, 0, 0.4135], ["Rb", "4i", 0.2923, 0, 0.195], ["Br", "4i", 0.3302, 0, 0.7308], ["Cl", "2d", 0, 0.5, 0.5], ["Cl", "4i", 0.1145, 0, 0.8734]], "relaxed_in": "r²SCAN+rVV10", "before_relaxation": {"source": "a calculated one from the Alexandria database", "space_group": "C2/m", "cell": {"a": 17.288, "b": 4.692, "c": 12.458, "beta": 126.31}, "sites": [["Rb", "2a", 0, 0, 0], ["Rb", "4i", 0.0928, 0, 0.4114], ["Rb", "4i", 0.2962, 0, 0.193], ["Br", "4i", 0.3271, 0, 0.7294], ["Cl", "2d", 0, 0.5, 0.5], ["Cl", "4i", 0.1138, 0, 0.8756]]}}, "notes_on_the_results": {"notes": ["The RbCl in the mixture lies 5 meV per atom below its usual form, which is in space group Fm-3m (COD 9009736).", "The RbBr in the mixture lies 3 meV per atom below its usual form, which is in space group Fm-3m (COD 9009737).", "The relaxed crystal is itself among the listed phases, one from Alexandria.", "No moments survive from a start with parallel spins.", "The band gap is direct, at Γ."], "on_the_method": {"known_error": "On compounds with a large volume per atom in our tests, it missed measured formation enthalpies by 0.06 eV per atom and volumes by 1.7% on average. Its competing phases and elements may have used any of our builds. Put on one zero, their energies agreed within 0.13 meV per atom in nine of ten, but about one magnetic run in fifty ended in another state."}}, "run_times": {"relaxation_and_ground_state": ["The learned potential PET-MAD, first guess at the structure, which DFT may not use (10 atoms): 17 s on 4 vCPUs (Intel Xeon).", "r²SCAN+rVV10 single point (10 atoms, 24 k-points, spin-polarised): 13 s on 4 vCPUs (Intel Xeon).", "r²SCAN+rVV10 relaxation, 2 runs (10 atoms): 4 s (120 k-points, 2 steps) and 8 s (24 k-points, 6 steps) on 16 vCPUs.", "r²SCAN+rVV10 single point with band energies (10 atoms, 30 k-points, bands at 63 k-points): 5 s on 16 vCPUs (Intel Xeon).", "r²SCAN+rVV10 single point with band energies (10 atoms, 30 k-points, bands at 5 k-points): 7 s on 4 vCPUs (Intel Xeon).", "Together these used 7.0 vCPU-minutes."]}}